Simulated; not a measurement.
{"formula": "MgAl2O4", "space_group": "P3m1", "property": "Raman spectrum", "method": {"name": "harmonic modes at Γ, from force constants, Born charges and Raman tensors by perturbation theory in r²SCAN, with Placzek's formula for a powder's areas at 532 nm and 300 K, off resonance", "program": "The DFT code for the Raman tensors for the vibrations, the Born charges and the permittivity for the crystal's structure, with our own scripts for the modes, their symmetries and their areas", "known_error": "In our tests on 40 insulators, half of 110 measured Raman lines were met within 1.4%, and nine in ten within 7%; the line of largest area was the one that is measured strongest in 8 of 10 crystals (whose spectra we took from memory), and no efficiency was set against a measured one."}, "notes": ["Strongest means of largest area. Widths aren't calculated, and a narrow line may stand taller.", "Only a few kinds of bond are examined in naming a mode's motion, so it may also stretch others.", "Stability away from Γ wasn't calculated.", "The remaining notes are on the crystal's structure and ground state.", "The gap in r²SCAN is typically 20 to 30% too narrow, by our tests."], "values": {"lines_allowed_by_symmetry": 73, "strongest_line_cm-1": 410, "strongest_line_percent_of_area": 36, "strongest_line_efficiency_1e-9_per_cm_per_sr": 7.1, "total_efficiency_1e-9_per_cm_per_sr": 20, "lines": [{"frequency_cm-1": 114, "symmetry": "E", "area_percent_of_strongest": "<1", "kinetic_energy_and_motion": "O 44%, Al 43%"}, {"frequency_cm-1": 115, "symmetry": "E", "area_percent_of_strongest": "<1", "kinetic_energy_and_motion": "O 44%, Al 38%, Mg 17%"}, {"frequency_cm-1": 226, "symmetry": "E", "area_percent_of_strongest": "<1", "kinetic_energy_and_motion": "Mg 39%, Al 33%, O 29%"}, {"frequency_cm-1": 231, "symmetry": "A1", "area_percent_of_strongest": "<1", "kinetic_energy_and_motion": "O 43%, Al 38%, Mg 19%"}, {"frequency_cm-1": 237, "symmetry": "A1", "area_percent_of_strongest": "<1", "kinetic_energy_and_motion": "O 43%, Al 39%, Mg 17%"}, {"frequency_cm-1": 238, "symmetry": "E", "area_percent_of_strongest": "<1", "kinetic_energy_and_motion": "Mg 36%, Al 35%, O 29%"}, {"frequency_cm-1": 255, "symmetry": "E", "area_percent_of_strongest": "<1", "kinetic_energy_and_motion": "Al 66%, O 23%"}, {"frequency_cm-1": 291, "symmetry": "E", "area_percent_of_strongest": 3, "kinetic_energy_and_motion": "Al 44%, O 31%, Mg 25%"}, {"frequency_cm-1": 299, "symmetry": "A1", "area_percent_of_strongest": "<1", "kinetic_energy_and_motion": "Mg 66%, O 20%"}, {"frequency_cm-1": 309, "symmetry": "E", "area_percent_of_strongest": "<1", "kinetic_energy_and_motion": "Mg 40%, Al 37%, O 23%"}, {"frequency_cm-1": 311, "symmetry": "E", "area_percent_of_strongest": 4, "kinetic_energy_and_motion": "Mg 53%, O 31%, Al 16%"}, {"frequency_cm-1": 312, "symmetry": "A1", "area_percent_of_strongest": 2, "kinetic_energy_and_motion": "Mg 68%, O 29%"}, {"frequency_cm-1": 318, "symmetry": "A1", "area_percent_of_strongest": "<1", "kinetic_energy_and_motion": "Mg 83%, O 16%"}, {"frequency_cm-1": 320, "symmetry": "E", "area_percent_of_strongest": 1, "kinetic_energy_and_motion": "Al 50%, O 29%, Mg 20%"}, {"frequency_cm-1": 322, "symmetry": "E", "area_percent_of_strongest": 3, "kinetic_energy_and_motion": "Mg 42%, O 38%, Al 20%"}, {"frequency_cm-1": 327, "symmetry": "A1", "area_percent_of_strongest": 4, "kinetic_energy_and_motion": "Mg 39%, Al 36%, O 25%"}, {"frequency_cm-1": 342, "symmetry": "E", "area_percent_of_strongest": "<1", "kinetic_energy_and_motion": "O 50%, Al 29%, Mg 20%"}, {"frequency_cm-1": 346, "symmetry": "E", "area_percent_of_strongest": 2, "kinetic_energy_and_motion": "Al 45%, O 30%, Mg 25%"}, {"frequency_cm-1": 353, "symmetry": "E", "area_percent_of_strongest": "<1", "kinetic_energy_and_motion": "O 87%"}, {"frequency_cm-1": 359, "symmetry": "A1", "area_percent_of_strongest": 1, "kinetic_energy_and_motion": "Mg 57%, Al 26%, O 16%"}, {"frequency_cm-1": 370, "symmetry": "A1", "area_percent_of_strongest": 1, "kinetic_energy_and_motion": "Mg 54%, Al 25%, O 21%"}, {"frequency_cm-1": 373, "symmetry": "E", "area_percent_of_strongest": 11, "kinetic_energy_and_motion": "O 50%, Al 36%"}, {"frequency_cm-1": 384, "symmetry": "E", "area_percent_of_strongest": 9, "kinetic_energy_and_motion": "O 76%, Al 20%"}, {"frequency_cm-1": 407, "symmetry": "E", "area_percent_of_strongest": 9, "kinetic_energy_and_motion": "Al 71%, O 17%"}, {"frequency_cm-1": 410, "symmetry": "E", "area_percent_of_strongest": 100, "kinetic_energy_and_motion": "O 79%, Al 18%"}, {"frequency_cm-1": 422, "symmetry": "E", "area_percent_of_strongest": 1, "kinetic_energy_and_motion": "Al 52%, O 27%, Mg 21%"}, {"frequency_cm-1": 432, "symmetry": "E", "area_percent_of_strongest": 12, "kinetic_energy_and_motion": "O 89%; stretches Al–O"}, {"frequency_cm-1": 441, "symmetry": "E", "area_percent_of_strongest": "<1", "kinetic_energy_and_motion": "O 78%; stretches Al–O"}, {"frequency_cm-1": 449, "symmetry": "E", "area_percent_of_strongest": 2, "kinetic_energy_and_motion": "O 64%, Al 27%; stretches Al–O"}, {"frequency_cm-1": 451, "symmetry": "A1", "area_percent_of_strongest": "<1", "kinetic_energy_and_motion": "O 53%, Al 36%"}, {"frequency_cm-1": 454, "symmetry": "A1", "area_percent_of_strongest": 2, "kinetic_energy_and_motion": "O 48%, Al 29%, Mg 24%"}, {"frequency_cm-1": 470, "symmetry": "E", "area_percent_of_strongest": 1, "kinetic_energy_and_motion": "O 72%, Al 22%; stretches Al–O"}, {"frequency_cm-1": 475, "symmetry": "E", "area_percent_of_strongest": "<1", "kinetic_energy_and_motion": "O 64%, Al 30%; stretches Al–O"}, {"frequency_cm-1": 486, "symmetry": "A1", "area_percent_of_strongest": "<1", "kinetic_energy_and_motion": "O 43%, Al 38%, Mg 19%; stretches Al–O"}, {"frequency_cm-1": 486, "symmetry": "E", "area_percent_of_strongest": 2, "kinetic_energy_and_motion": "O 51%, Al 42%; stretches Al–O"}, {"frequency_cm-1": 497, "symmetry": "E", "area_percent_of_strongest": "<1", "kinetic_energy_and_motion": "O 67%, Al 31%; stretches Al–O"}, {"frequency_cm-1": 509, "symmetry": "E", "area_percent_of_strongest": "<1", "kinetic_energy_and_motion": "O 65%, Al 32%; stretches Al–O"}, {"frequency_cm-1": 516, "symmetry": "E", "area_percent_of_strongest": "<1", "kinetic_energy_and_motion": "Al 45%, O 40%; stretches Al–O"}, {"frequency_cm-1": 535, "symmetry": "E", "area_percent_of_strongest": "<1", "kinetic_energy_and_motion": "Al 50%, O 37%"}, {"frequency_cm-1": 548, "symmetry": "A1", "area_percent_of_strongest": "<1", "kinetic_energy_and_motion": "O 69%, Al 19%; stretches Mg–O and Al–O"}, {"frequency_cm-1": 548, "symmetry": "A1", "area_percent_of_strongest": 2, "kinetic_energy_and_motion": "O 54%, Al 24%, Mg 22%"}, {"frequency_cm-1": 556, "symmetry": "A1", "area_percent_of_strongest": 3, "kinetic_energy_and_motion": "O 67%, Mg 17%, Al 15%; stretches Mg–O and Al–O"}, {"frequency_cm-1": 561, "symmetry": "E", "area_percent_of_strongest": "<1", "kinetic_energy_and_motion": "O 58%, Mg 22%, Al 20%"}, {"frequency_cm-1": 564, "symmetry": "A1", "area_percent_of_strongest": 1, "kinetic_energy_and_motion": "O 63%, Al 32%"}, {"frequency_cm-1": 568, "symmetry": "E", "area_percent_of_strongest": "<1", "kinetic_energy_and_motion": "O 62%, Mg 25%; stretches Mg–O"}, {"frequency_cm-1": 592, "symmetry": "E", "area_percent_of_strongest": "<1", "kinetic_energy_and_motion": "O 91%"}, {"frequency_cm-1": 592, "symmetry": "A1", "area_percent_of_strongest": 2, "kinetic_energy_and_motion": "O 47%, Al 44%"}, {"frequency_cm-1": 594, "symmetry": "E", "area_percent_of_strongest": "<1", "kinetic_energy_and_motion": "O 80%"}, {"frequency_cm-1": 595, "symmetry": "E", "area_percent_of_strongest": "<1", "kinetic_energy_and_motion": "O 59%, Al 25%, Mg 15%"}, {"frequency_cm-1": 603, "symmetry": "A1", "area_percent_of_strongest": "<1", "kinetic_energy_and_motion": "Al 51%, O 40%"}, {"frequency_cm-1": 607, "symmetry": "E", "area_percent_of_strongest": "<1", "kinetic_energy_and_motion": "O 93%; stretches Al–O"}, {"frequency_cm-1": 619, "symmetry": "E", "area_percent_of_strongest": "<1", "kinetic_energy_and_motion": "O 65%, Al 28%"}, {"frequency_cm-1": 634, "symmetry": "A1", "area_percent_of_strongest": "<1", "kinetic_energy_and_motion": "O 53%, Al 44%; stretches Al–O"}, {"frequency_cm-1": 639, "symmetry": "A1", "area_percent_of_strongest": "<1", "kinetic_energy_and_motion": "O 54%, Al 41%; stretches Al–O"}, {"frequency_cm-1": 651, "symmetry": "E", "area_percent_of_strongest": 2, "kinetic_energy_and_motion": "O 81%; stretches Al–O"}, {"frequency_cm-1": 654, "symmetry": "A1", "area_percent_of_strongest": 5, "kinetic_energy_and_motion": "O 52%, Al 47%; stretches Al–O"}, {"frequency_cm-1": 658, "symmetry": "E", "area_percent_of_strongest": "<1", "kinetic_energy_and_motion": "O 85%; stretches Al–O and Mg–O"}, {"frequency_cm-1": 658, "symmetry": "A1", "area_percent_of_strongest": 6, "kinetic_energy_and_motion": "Al 60%, O 33%; stretches Al–O"}, {"frequency_cm-1": 667, "symmetry": "E", "area_percent_of_strongest": 8, "kinetic_energy_and_motion": "O 77%, Al 18%; stretches Al–O and Mg–O"}, {"frequency_cm-1": 674, "symmetry": "A1", "area_percent_of_strongest": 3, "kinetic_energy_and_motion": "O 61%, Al 35%; stretches Al–O"}, {"frequency_cm-1": 676, "symmetry": "E", "area_percent_of_strongest": 3, "kinetic_energy_and_motion": "O 79%, Al 16%; stretches Al–O and Mg–O"}, {"frequency_cm-1": 682, "symmetry": "E", "area_percent_of_strongest": 15, "kinetic_energy_and_motion": "O 81%, Al 17%; stretches Al–O"}, {"frequency_cm-1": 702, "symmetry": "E", "area_percent_of_strongest": 7, "kinetic_energy_and_motion": "O 77%; stretches Mg–O and Al–O"}, {"frequency_cm-1": 709, "symmetry": "A1", "area_percent_of_strongest": 8, "kinetic_energy_and_motion": "O 73%, Al 24%; stretches Al–O"}, {"frequency_cm-1": 723, "symmetry": "A1", "area_percent_of_strongest": 7, "kinetic_energy_and_motion": "O 79%, Al 19%; stretches Al–O"}, {"frequency_cm-1": 749, "symmetry": "A1", "area_percent_of_strongest": "<1", "kinetic_energy_and_motion": "O 97%"}, {"frequency_cm-1": 764, "symmetry": "A1", "area_percent_of_strongest": 3, "kinetic_energy_and_motion": "O 88%; stretches Mg–O"}, {"frequency_cm-1": 766, "symmetry": "A1", "area_percent_of_strongest": "<1", "kinetic_energy_and_motion": "O 91%; stretches Mg–O and Al–O"}, {"frequency_cm-1": 771, "symmetry": "A1", "area_percent_of_strongest": 7, "kinetic_energy_and_motion": "O 94%; stretches Mg–O and Al–O"}, {"frequency_cm-1": 790, "symmetry": "A1", "area_percent_of_strongest": 1, "kinetic_energy_and_motion": "O 81%, Al 16%; stretches Al–O and Mg–O"}, {"frequency_cm-1": 797, "symmetry": "A1", "area_percent_of_strongest": 1, "kinetic_energy_and_motion": "O 84%; stretches Mg–O and Al–O"}, {"frequency_cm-1": 835, "symmetry": "A1", "area_percent_of_strongest": "<1", "kinetic_energy_and_motion": "O 59%, Al 35%; stretches Al–O"}, {"frequency_cm-1": 841, "symmetry": "A1", "area_percent_of_strongest": 5, "kinetic_energy_and_motion": "O 59%, Al 36%; stretches Al–O"}], "optical_modes_by_where_symmetry_allows_them": {"Raman and infrared": "32A1 + 41E", "neither Raman nor infrared": "9A2"}, "mean_electronic_permittivity": 2.92}, "measured": ["Measured on MgAl2O4 (Fd-3m): electronic permittivity 3 (from n squared).", "Measured on MgAl2O4 (Fd-3m): electronic permittivity 2.95 (square of refractive index, labelled sodium D line)."], "structure": {"cell": {"a": 5.713, "c": 14.005}, "sites": [["Mg", "1a", 0, 0, 0], ["Mg", "1a", 0, 0, 0.2491], ["Mg", "1a", 0, 0, 0.6223], ["Mg", "1b", "1/3", "2/3", 0.3379], ["Mg", "1b", "1/3", "2/3", 0.58], ["Mg", "1c", "2/3", "1/3", 0.9178], ["Al", "1b", "1/3", "2/3", 0.9611], ["Al", "1c", "2/3", "1/3", 0.2931], ["Al", "1c", "2/3", "1/3", 0.6696], ["Al", "3d", 0.1689, 0.8311, 0.7933], ["Al", "3d", 0.5002, 0.4998, 0.1267], ["Al", "3d", 0.8361, 0.1639, 0.458], ["O", "1a", 0, 0, 0.3857], ["O", "1a", 0, 0, 0.8584], ["O", "1b", "1/3", "2/3", 0.1967], ["O", "1b", "1/3", "2/3", 0.7219], ["O", "1c", "2/3", "1/3", 0.0558], ["O", "1c", "2/3", "1/3", 0.5405], ["O", "3d", 0.1539, 0.8461, 0.5301], ["O", "3d", 0.1845, 0.8155, 0.0472], ["O", "3d", 0.481, 0.519, 0.8726], ["O", "3d", 0.5206, 0.4794, 0.3808], ["O", "3d", 0.815, 0.185, 0.2042], ["O", "3d", 0.8369, 0.1631, 0.7171]], "relaxed_in": "r²SCAN", "starting_structure": "a calculated one from the Materials Project"}, "ground_state": {"method": "r²SCAN", "program": "dft", "energy_above_hull_meV_per_atom": 9, "magnetic_order": "none"}, "notes_on_the_results": {"notes": ["For the three strongest lines, the sites with at least 15% of the kinetic energy are: O12 (19%) and O9 (17%) in the E line at 410 cm⁻¹; O12 (35%) and O9 (28%) in the E line at 682 cm⁻¹; O11 (31%) and O10 (19%) in the E line at 432 cm⁻¹. An element's sites are numbered in the structure's order.", "Polar modes are given at their transverse frequencies, with only the Raman area that is scattered within about 15 cm⁻¹ of those. Their longitudinal and oblique waves scatter at other frequencies, up to 859 cm⁻¹, and are left out of the lines, the total and the shares.", "The structure was relaxed with older ones. The vibrations, the Born charges and the permittivity have the older ones too.", "The remaining notes are on the crystal's structure and ground state.", "The crystal lies 9 meV per atom above another structure of this formula, a measured one (COD 9005807) in space group Fd-3m."]}, "run_times": {"this_property": ["r²SCAN DFPT Γ-point phonons, permittivity and Born charges with their ground state (42 atoms, 36 k-points, further k-points of its own for the field's response): 90 s on 16 vCPUs (AMD EPYC).", "r²SCAN DFPT Raman tensors and χ⁽²⁾ with their ground state (42 atoms, 18 k-points, further k-points of its own for the field's response): 4.5 min on 16 vCPUs (Intel Xeon).", "Together these used 96 vCPU-minutes."]}}